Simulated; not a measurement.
{"formula": "Li2Pt2Zn3Al", "space_group": "P-4m2", "property": "orbital make-up of the electronic states", "method": {"name": "r²SCAN, with Löwdin's projections of the states", "program": "our DFT code", "known_error": "In our tests on 61 crystals, our DFT code and VASP agreed within 0.05 eV on a centre and 1 point on a share nine times in ten, but another choice of orbitals often changes a share by 10 to 60% of itself, and typically moves a centre by 0.1 eV, or by 0.3 for an early metal's d and 0.7 for a metal's p."}, "notes": ["Our DFT code projects the states on free atoms' orbitals, made orthogonal by Löwdin's method, and our own script averages over energy, so counts and shares are approximate.", "A shell's centre is the mean energy of the middle 80% of its filled states, over all its element's atoms, and its marks are the means around their 10% and 90% points. Its count includes its share of the bonds, so a formally empty shell has one too.", "In our tests against measurement (in arXiv:1505.05245 and arXiv:2007.11150), r²SCAN put the d states of Zn and Cd 1.6 to 3.2 eV too high.", "Energies are from the Fermi level, and states are counted down to −12 eV, or −17 for Zn 3d and Al 3p. A shell may have gaps between its marks, so its centre is a mean and needn't be a level. Weight in a distant band can pull a mark far out, and the centre too.", "Densities of states are of both spins, and are converged to about 5%, except beside narrow peaks and in dips. Those at the Fermi level are averaged over about 0.1 eV, so beside a steep edge they take in its tail.", "These states are calculated without spin–orbit coupling, which would split Pt 5d."], "caution": "Some of these results are doubtful; see the notes after them.", "values": {"filled_shells": {"Pt 5d": {"electrons_per_atom": 9.3, "centre_eV": -3.75, "lower_mark_eV": -5.8, "upper_mark_eV": -2.4}, "Zn 3d": {"electrons_per_atom": 10.0, "centre_eV": -7.47, "lower_mark_eV": -7.8, "upper_mark_eV": -6.8}, "Al 3p": {"electrons_per_atom": 2.8, "centre_eV": -3.63, "lower_mark_eV": -7.4, "upper_mark_eV": -0.5}}, "states_at_the_fermi_level_per_eV_per_atom": 0.28, "mean_states_per_eV_per_atom_in_ranges_from_the_fermi_level": {"−1.5 to 0 eV": 0.27, "−0.3 to 0 eV": 0.28, "0 to 0.3 eV": 0.27, "0 to 1.5 eV": 0.24}, "shares_at_the_fermi_level_percent": {"Al 3p": 22, "Pt 5d": 18, "Zn 3d": 1, "the rest": 58}, "states_at_the_fermi_level_per_eV_per_atom_of_its_element": {"Pt 5d": 0.2, "Zn 3d": 0.008, "Al 3p": 0.5}}, "structure": {"cell": {"a": 4.26, "c": 6.073}, "sites": [["Li", "2g", 0, 0.5, 0.2393], ["Pt", "2g", 0, 0.5, 0.7413], ["Zn", "1a", 0, 0, 0], ["Zn", "1b", 0.5, 0.5, 0], ["Zn", "1c", 0.5, 0.5, 0.5], ["Al", "1d", 0, 0, 0.5]], "relaxed_in": "r²SCAN", "starting_structure": "a calculated one from the Open Quantum Materials Database"}, "ground_state": {"method": "r²SCAN", "program": "our DFT code", "energy_above_hull_meV_per_atom": 0, "magnetic_order": "none"}, "notes_on_the_results": {"notes": ["Within 1.5 eV of the Fermi level the density of states, per eV and atom and averaged over about 0.1 eV, is highest (0.32) at −0.40 eV. Within 1.5 eV of the Fermi level it is lowest (0.20) at the upper end of that range.", "The rest of the states lies in shells that aren't named, such as most elements' outer s, or in no orbital, as between the atoms. At the Fermi level it is so large that the named shells are a poor description. Most metals' empty p shells aren't projected on, so their neighbours' counts and shares take in part of that weight."]}, "run_times": {"this_property": ["Our DFT code, r²SCAN single point with density of states (8 atoms, 384 k-points, 2,816-point k-mesh for the density of states): 15 s on 16 vCPUs (Intel Xeon)."]}}